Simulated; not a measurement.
{"formula": "MnS", "space_group": "Fm-3m", "property": "the elastic constants, and the bulk, shear and Young's moduli", "method": {"name": "small strains, starting from the crystal as relaxed in LDA", "program": "our DFT code", "run_in": "LDA", "as_run": ["Our DFT code strained the relaxed crystal, in LDA."], "in_general": "The cell is strained slightly along each independent direction, its atoms are relaxed, and the elastic constants are read from the stresses, in the ground state's own method and magnetic order. The moduli are Hill's means for a dense polycrystal at 0 K. They say how a perfect crystal gives at first, and nothing of when it yields or breaks. Our DFT code, VASP or ABINIT gives the forces and stresses, and our own scripts fit the constants to them. Outside our DFT code they also relax the atoms, and they correct VASP's stress for its cutoff.", "caveats": ["The ground state's runs didn't search the filling of the open d or f shell, so a state of lower energy, perhaps with a gap, may have been missed."]}, "notes": ["Our DFT code strained the relaxed crystal, in LDA."], "structure": {"cell": {"a": 4.8}, "sites": [["Mn", "4a", 0, 0, 0], ["S", "4b", 0.5, 0.5, 0.5]], "relaxed_in": "LDA", "starting_structure": "a measured one from the Crystallography Open Database"}, "values": {"bulk_modulus_in_GPa": 76, "shear_modulus_in_GPa": 58, "Young's_modulus_in_GPa": 139}, "notes_on_the_results": {"notes": ["Elastic constants in GPa (atoms relaxed under strains of about 2%): C₁₁ = 218, C₁₂ = 5.4, C₄₄ = 38.2.", "A polycrystal, by Hill's mean: bulk modulus 76.2 GPa, shear modulus 58.3 GPa, Young's modulus 139 GPa, Poisson's ratio 0.19."]}, "run_times": {"this_calculation": ["Our DFT code, LDA relaxation in a fixed cell for the elastic constants, 2 runs (2 atoms, 24×24×24 k-mesh, spin-polarised, 1 step): 15 to 27 s each on 16 vCPUs.", "Our DFT code, LDA relaxation in a fixed cell for the elastic constants (2 atoms, 24×24×24 k-mesh, spin-polarised, 1 step): 7 s on 4 vCPUs (AMD EPYC).", "Together these used 12 vCPU-minutes."]}}